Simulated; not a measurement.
{"formula": "Th(SO4)(OH)2", "space_group": "Pnma", "property": "shifts of the vibrations at Γ with pressure", "method": {"name": "harmonic modes at Γ, from force constants by perturbation theory in r²SCAN, in cells with 2% less and more volume, with the shape and atoms relaxed", "program": "The DFT code, with our own scripts for the modes and their slopes", "known_error": "In our tests on 14 insulators without moments, half of 62 measured slopes, all under 10 cm⁻¹ per GPa, were met within 0.4, and nine in ten within 1.1."}, "notes": ["A Grüneisen parameter is −d ln ν/d ln V, and a slope is that times the frequency over the bulk modulus, both at zero pressure and 0 K.", "Under 50 cm⁻¹ neither a Grüneisen parameter nor a slope counts as a value, since a small error in the forces can change them much.", "In our tests, two codes' Grüneisen parameters differed by up to 0.15 for lines above 170 cm⁻¹, and mostly by up to 0.4 for those from 90 to 150, and none under 90 was compared. For a line near 90 cm⁻¹ that pressure softens fast, they were −5.9 and −4.4.", "Polar modes are taken at their transverse frequencies.", "The vibrations are calculated without spin–orbit coupling, which can shift them with such heavy atoms.", "The remaining notes are on the crystal's structure and ground state.", "The gap in r²SCAN is typically 20 to 30% too narrow, by our tests."], "structure": {"cell": {"a": 11.752, "b": 6.065, "c": 7.11}, "sites": [["Th", "4c", 0.0633, 0.25, 0.1484], ["H", "8d", 0.1603, -0.0178, 0.8338], ["S", "4c", 0.3609, 0.25, 0.948], ["O", "4c", 0.272, 0.25, 0.0956], ["O", "4c", 0.4735, 0.25, 0.0375], ["O", "8d", 0.0881, 0.5023, 0.8979], ["O", "8d", 0.1539, 0.5516, 0.3297]], "relaxed_in": "r²SCAN", "starting_structure": "a measured one from the Crystallography Open Database"}, "values": {"highest_mode_slope_cm-1_per_GPa": -7.4, "highest_mode_gruneisen_parameter": -0.1, "least_gruneisen_parameter_of_modes_from_50_cm-1": -1.8, "modes": [{"frequency_cm-1": 33, "symmetry": "Au", "allowed_in": "neither Raman nor infrared", "gruneisen_parameter": null, "slope_cm-1_per_GPa": null, "kinetic_energy_and_motion": "O 60%, Th 31%"}, {"frequency_cm-1": 58, "symmetry": "B3u", "allowed_in": "infrared", "gruneisen_parameter": 0.9, "slope_cm-1_per_GPa": 1.1, "kinetic_energy_and_motion": "Th 78%, O 17%"}, {"frequency_cm-1": 59, "symmetry": "Au", "allowed_in": "neither Raman nor infrared", "gruneisen_parameter": -1.0, "slope_cm-1_per_GPa": -1.2, "kinetic_energy_and_motion": "O 53%, Th 45%"}, {"frequency_cm-1": 64, "symmetry": "B1g", "allowed_in": "Raman", "gruneisen_parameter": -0.2, "slope_cm-1_per_GPa": -0.3, "kinetic_energy_and_motion": "O 89%; shifts OH groups"}, {"frequency_cm-1": 81, "symmetry": "B2u", "allowed_in": "infrared", "gruneisen_parameter": -1.8, "slope_cm-1_per_GPa": -3.0, "kinetic_energy_and_motion": "O 89%"}, {"frequency_cm-1": 85, "symmetry": "Ag", "allowed_in": "Raman", "gruneisen_parameter": 0.3, "slope_cm-1_per_GPa": 0.6, "kinetic_energy_and_motion": "Th 87%"}, {"frequency_cm-1": 86, "symmetry": "B2g", "allowed_in": "Raman", "gruneisen_parameter": -0.6, "slope_cm-1_per_GPa": -1.1, "kinetic_energy_and_motion": "Th 82%"}, {"frequency_cm-1": 87, "symmetry": "B1u", "allowed_in": "infrared", "gruneisen_parameter": 2.6, "slope_cm-1_per_GPa": 4.6, "kinetic_energy_and_motion": "Th 77%, O 22%"}, {"frequency_cm-1": 89, "symmetry": "B3g", "allowed_in": "Raman", "gruneisen_parameter": 1.2, "slope_cm-1_per_GPa": 2.1, "kinetic_energy_and_motion": "O 92%; shifts OH groups"}, {"frequency_cm-1": 99, "symmetry": "B3g", "allowed_in": "Raman", "gruneisen_parameter": -0.1, "slope_cm-1_per_GPa": -0.3, "kinetic_energy_and_motion": "O 76%, Th 17%; turns SO₄ groups"}, {"frequency_cm-1": 114, "symmetry": "B1g", "allowed_in": "Raman", "gruneisen_parameter": 0.7, "slope_cm-1_per_GPa": 1.6, "kinetic_energy_and_motion": "O 75%, Th 17%"}, {"frequency_cm-1": 117, "symmetry": "B3g", "allowed_in": "Raman", "gruneisen_parameter": 0.5, "slope_cm-1_per_GPa": 1.2, "kinetic_energy_and_motion": "O 74%, S 16%"}, {"frequency_cm-1": 122, "symmetry": "Ag", "allowed_in": "Raman", "gruneisen_parameter": 0.6, "slope_cm-1_per_GPa": 1.5, "kinetic_energy_and_motion": "Th 55%, O 36%"}, {"frequency_cm-1": 125, "symmetry": "B2g", "allowed_in": "Raman", "gruneisen_parameter": 0.2, "slope_cm-1_per_GPa": 0.6, "kinetic_energy_and_motion": "Th 72%, O 24%"}, {"frequency_cm-1": 128, "symmetry": "B1g", "allowed_in": "Raman", "gruneisen_parameter": 2.1, "slope_cm-1_per_GPa": 5.3, "kinetic_energy_and_motion": "O 88%; turns SO₄ groups"}, {"frequency_cm-1": 135, "symmetry": "B2u", "allowed_in": "infrared", "gruneisen_parameter": -0.1, "slope_cm-1_per_GPa": -0.2, "kinetic_energy_and_motion": "O 90%; turns SO₄ groups"}, {"frequency_cm-1": 143, "symmetry": "Ag", "allowed_in": "Raman", "gruneisen_parameter": 0.6, "slope_cm-1_per_GPa": 1.9, "kinetic_energy_and_motion": "O 56%, Th 28%"}, {"frequency_cm-1": 146, "symmetry": "B1u", "allowed_in": "infrared", "gruneisen_parameter": 1.4, "slope_cm-1_per_GPa": 4.3, "kinetic_energy_and_motion": "O 66%, S 27%; shifts SO₄ groups"}, {"frequency_cm-1": 151, "symmetry": "B3g", "allowed_in": "Raman", "gruneisen_parameter": 1.1, "slope_cm-1_per_GPa": 3.4, "kinetic_energy_and_motion": "O 53%, Th 45%"}, {"frequency_cm-1": 152, "symmetry": "B3u", "allowed_in": "infrared", "gruneisen_parameter": 2.0, "slope_cm-1_per_GPa": 6.2, "kinetic_energy_and_motion": "O 55%, Th 25%, S 20%; shifts SO₄ groups"}, {"frequency_cm-1": 156, "symmetry": "B1g", "allowed_in": "Raman", "gruneisen_parameter": 0.4, "slope_cm-1_per_GPa": 1.2, "kinetic_energy_and_motion": "Th 51%, O 46%"}, {"frequency_cm-1": 157, "symmetry": "B2u", "allowed_in": "infrared", "gruneisen_parameter": 0.4, "slope_cm-1_per_GPa": 1.3, "kinetic_energy_and_motion": "O 70%, Th 22%; shifts OH groups"}, {"frequency_cm-1": 158, "symmetry": "Au", "allowed_in": "neither Raman nor infrared", "gruneisen_parameter": 0.8, "slope_cm-1_per_GPa": 2.4, "kinetic_energy_and_motion": "O 73%, Th 18%"}, {"frequency_cm-1": 159, "symmetry": "B2g", "allowed_in": "Raman", "gruneisen_parameter": 1.7, "slope_cm-1_per_GPa": 5.4, "kinetic_energy_and_motion": "O 87%; shifts OH groups"}, {"frequency_cm-1": 160, "symmetry": "B1u", "allowed_in": "infrared", "gruneisen_parameter": 1.4, "slope_cm-1_per_GPa": 4.6, "kinetic_energy_and_motion": "O 54%, Th 24%, S 21%; shifts SO₄ groups"}, {"frequency_cm-1": 165, "symmetry": "Au", "allowed_in": "neither Raman nor infrared", "gruneisen_parameter": 0.2, "slope_cm-1_per_GPa": 0.7, "kinetic_energy_and_motion": "O 96%; turns SO₄ groups"}, {"frequency_cm-1": 165, "symmetry": "B3u", "allowed_in": "infrared", "gruneisen_parameter": 1.6, "slope_cm-1_per_GPa": 5.2, "kinetic_energy_and_motion": "O 73%, S 19%; shifts SO₄ groups"}, {"frequency_cm-1": 173, "symmetry": "B2g", "allowed_in": "Raman", "gruneisen_parameter": 1.28, "slope_cm-1_per_GPa": 4.5, "kinetic_energy_and_motion": "O 64%, S 21%, Th 15%; shifts SO₄ groups"}, {"frequency_cm-1": 177, "symmetry": "Ag", "allowed_in": "Raman", "gruneisen_parameter": 1.44, "slope_cm-1_per_GPa": 5.2, "kinetic_energy_and_motion": "O 66%, S 25%; shifts SO₄ groups"}, {"frequency_cm-1": 180, "symmetry": "Au", "allowed_in": "neither Raman nor infrared", "gruneisen_parameter": 1.7, "slope_cm-1_per_GPa": 6.2, "kinetic_energy_and_motion": "O 90%"}, {"frequency_cm-1": 180, "symmetry": "B3g", "allowed_in": "Raman", "gruneisen_parameter": 2.02, "slope_cm-1_per_GPa": 7.4, "kinetic_energy_and_motion": "O 71%, Th 23%"}, {"frequency_cm-1": 183, "symmetry": "B1g", "allowed_in": "Raman", "gruneisen_parameter": 2.09, "slope_cm-1_per_GPa": 7.7, "kinetic_energy_and_motion": "O 65%, S 18%, Th 17%; shifts SO₄ groups"}, {"frequency_cm-1": 189, "symmetry": "B2u", "allowed_in": "infrared", "gruneisen_parameter": 1.49, "slope_cm-1_per_GPa": 5.7, "kinetic_energy_and_motion": "O 96%; turns SO₄ groups"}, {"frequency_cm-1": 191, "symmetry": "B3u", "allowed_in": "infrared", "gruneisen_parameter": 1.79, "slope_cm-1_per_GPa": 6.9, "kinetic_energy_and_motion": "O 85%; turns SO₄ groups"}, {"frequency_cm-1": 194, "symmetry": "Ag", "allowed_in": "Raman", "gruneisen_parameter": 0.74, "slope_cm-1_per_GPa": 2.9, "kinetic_energy_and_motion": "O 79%; shifts OH groups"}, {"frequency_cm-1": 207, "symmetry": "B2g", "allowed_in": "Raman", "gruneisen_parameter": 0.88, "slope_cm-1_per_GPa": 3.7, "kinetic_energy_and_motion": "O 79%"}, {"frequency_cm-1": 210, "symmetry": "B1u", "allowed_in": "infrared", "gruneisen_parameter": 1.34, "slope_cm-1_per_GPa": 5.7, "kinetic_energy_and_motion": "O 91%; turns SO₄ groups"}, {"frequency_cm-1": 217, "symmetry": "B2g", "allowed_in": "Raman", "gruneisen_parameter": 1.16, "slope_cm-1_per_GPa": 5.1, "kinetic_energy_and_motion": "O 62%, S 19%, Th 19%; shifts SO₄ groups"}, {"frequency_cm-1": 223, "symmetry": "Ag", "allowed_in": "Raman", "gruneisen_parameter": 1.75, "slope_cm-1_per_GPa": 7.9, "kinetic_energy_and_motion": "O 86%; turns SO₄ groups"}, {"frequency_cm-1": 242, "symmetry": "B3u", "allowed_in": "infrared", "gruneisen_parameter": 0.09, "slope_cm-1_per_GPa": 0.4, "kinetic_energy_and_motion": "O 89%; shifts OH groups"}, {"frequency_cm-1": 242, "symmetry": "B1u", "allowed_in": "infrared", "gruneisen_parameter": 0.08, "slope_cm-1_per_GPa": 0.4, "kinetic_energy_and_motion": "O 88%; shifts OH groups"}, {"frequency_cm-1": 326, "symmetry": "B2u", "allowed_in": "infrared", "gruneisen_parameter": 0.77, "slope_cm-1_per_GPa": 5.1, "kinetic_energy_and_motion": "O 90%; shifts OH groups"}, {"frequency_cm-1": 326, "symmetry": "Au", "allowed_in": "neither Raman nor infrared", "gruneisen_parameter": 0.71, "slope_cm-1_per_GPa": 4.7, "kinetic_energy_and_motion": "O 90%; shifts OH groups"}, {"frequency_cm-1": 331, "symmetry": "B3g", "allowed_in": "Raman", "gruneisen_parameter": 0.95, "slope_cm-1_per_GPa": 6.4, "kinetic_energy_and_motion": "O 90%; shifts OH groups"}, {"frequency_cm-1": 331, "symmetry": "B1g", "allowed_in": "Raman", "gruneisen_parameter": 0.92, "slope_cm-1_per_GPa": 6.2, "kinetic_energy_and_motion": "O 92%; shifts OH groups"}, {"frequency_cm-1": 338, "symmetry": "Au", "allowed_in": "neither Raman nor infrared", "gruneisen_parameter": 1.16, "slope_cm-1_per_GPa": 8.0, "kinetic_energy_and_motion": "O 94%; shifts OH groups"}, {"frequency_cm-1": 339, "symmetry": "B2u", "allowed_in": "infrared", "gruneisen_parameter": 1.24, "slope_cm-1_per_GPa": 8.5, "kinetic_energy_and_motion": "O 94%; shifts OH groups"}, {"frequency_cm-1": 364, "symmetry": "Ag", "allowed_in": "Raman", "gruneisen_parameter": 0.53, "slope_cm-1_per_GPa": 3.9, "kinetic_energy_and_motion": "O 92%; shifts OH groups"}, {"frequency_cm-1": 366, "symmetry": "B2g", "allowed_in": "Raman", "gruneisen_parameter": 0.46, "slope_cm-1_per_GPa": 3.4, "kinetic_energy_and_motion": "O 91%; shifts OH groups"}, {"frequency_cm-1": 387, "symmetry": "B3u", "allowed_in": "infrared", "gruneisen_parameter": 0.68, "slope_cm-1_per_GPa": 5.4, "kinetic_energy_and_motion": "O 85%; shifts OH groups"}, {"frequency_cm-1": 404, "symmetry": "B1u", "allowed_in": "infrared", "gruneisen_parameter": 0.49, "slope_cm-1_per_GPa": 4.0, "kinetic_energy_and_motion": "O 85%; shifts OH groups"}, {"frequency_cm-1": 422, "symmetry": "B3g", "allowed_in": "Raman", "gruneisen_parameter": 0.5, "slope_cm-1_per_GPa": 4.3, "kinetic_energy_and_motion": "O 83%; shifts OH groups"}, {"frequency_cm-1": 423, "symmetry": "B2u", "allowed_in": "infrared", "gruneisen_parameter": 0.32, "slope_cm-1_per_GPa": 2.7, "kinetic_energy_and_motion": "O 98%; bends SO₄ groups"}, {"frequency_cm-1": 425, "symmetry": "B1g", "allowed_in": "Raman", "gruneisen_parameter": 0.75, "slope_cm-1_per_GPa": 6.5, "kinetic_energy_and_motion": "O 66%, H 32%; shifts OH groups"}, {"frequency_cm-1": 429, "symmetry": "Au", "allowed_in": "neither Raman nor infrared", "gruneisen_parameter": 0.48, "slope_cm-1_per_GPa": 4.1, "kinetic_energy_and_motion": "O 97%; bends SO₄ groups"}, {"frequency_cm-1": 436, "symmetry": "B1u", "allowed_in": "infrared", "gruneisen_parameter": 0.47, "slope_cm-1_per_GPa": 4.1, "kinetic_energy_and_motion": "O 94%; bends SO₄ groups"}, {"frequency_cm-1": 437, "symmetry": "B3g", "allowed_in": "Raman", "gruneisen_parameter": 0.66, "slope_cm-1_per_GPa": 5.8, "kinetic_energy_and_motion": "O 65%, H 34%; bends SO₄ groups"}, {"frequency_cm-1": 437, "symmetry": "B1g", "allowed_in": "Raman", "gruneisen_parameter": 0.58, "slope_cm-1_per_GPa": 5.2, "kinetic_energy_and_motion": "O 78%, H 22%; bends SO₄ groups"}, {"frequency_cm-1": 438, "symmetry": "Ag", "allowed_in": "Raman", "gruneisen_parameter": 0.22, "slope_cm-1_per_GPa": 1.9, "kinetic_energy_and_motion": "O 97%; bends SO₄ groups"}, {"frequency_cm-1": 445, "symmetry": "B2g", "allowed_in": "Raman", "gruneisen_parameter": 0.22, "slope_cm-1_per_GPa": 1.9, "kinetic_energy_and_motion": "O 98%; bends SO₄ groups"}, {"frequency_cm-1": 452, "symmetry": "B3u", "allowed_in": "infrared", "gruneisen_parameter": 0.43, "slope_cm-1_per_GPa": 4.0, "kinetic_energy_and_motion": "O 96%; bends SO₄ groups"}, {"frequency_cm-1": 459, "symmetry": "B1g", "allowed_in": "Raman", "gruneisen_parameter": 0.89, "slope_cm-1_per_GPa": 8.3, "kinetic_energy_and_motion": "O 58%, H 42%"}, {"frequency_cm-1": 462, "symmetry": "B3g", "allowed_in": "Raman", "gruneisen_parameter": 0.98, "slope_cm-1_per_GPa": 9.1, "kinetic_energy_and_motion": "O 56%, H 43%"}, {"frequency_cm-1": 465, "symmetry": "Ag", "allowed_in": "Raman", "gruneisen_parameter": 0.44, "slope_cm-1_per_GPa": 4.1, "kinetic_energy_and_motion": "O 91%; shifts OH groups"}, {"frequency_cm-1": 467, "symmetry": "B2g", "allowed_in": "Raman", "gruneisen_parameter": 0.37, "slope_cm-1_per_GPa": 3.5, "kinetic_energy_and_motion": "O 90%; shifts OH groups"}, {"frequency_cm-1": 483, "symmetry": "Au", "allowed_in": "neither Raman nor infrared", "gruneisen_parameter": 0.99, "slope_cm-1_per_GPa": 9.7, "kinetic_energy_and_motion": "H 93%; turns OH groups"}, {"frequency_cm-1": 484, "symmetry": "B3u", "allowed_in": "infrared", "gruneisen_parameter": 0.47, "slope_cm-1_per_GPa": 4.6, "kinetic_energy_and_motion": "O 91%; shifts OH groups"}, {"frequency_cm-1": 486, "symmetry": "B2u", "allowed_in": "infrared", "gruneisen_parameter": 0.98, "slope_cm-1_per_GPa": 9.7, "kinetic_energy_and_motion": "H 88%; turns OH groups"}, {"frequency_cm-1": 497, "symmetry": "B1u", "allowed_in": "infrared", "gruneisen_parameter": 0.6, "slope_cm-1_per_GPa": 6.0, "kinetic_energy_and_motion": "O 87%; shifts OH groups"}, {"frequency_cm-1": 543, "symmetry": "Ag", "allowed_in": "Raman", "gruneisen_parameter": 0.49, "slope_cm-1_per_GPa": 5.4, "kinetic_energy_and_motion": "H 75%, O 21%; turns OH groups"}, {"frequency_cm-1": 567, "symmetry": "B1u", "allowed_in": "infrared", "gruneisen_parameter": 0.21, "slope_cm-1_per_GPa": 2.5, "kinetic_energy_and_motion": "H 65%, O 25%; turns OH groups"}, {"frequency_cm-1": 577, "symmetry": "B2g", "allowed_in": "Raman", "gruneisen_parameter": 0.53, "slope_cm-1_per_GPa": 6.2, "kinetic_energy_and_motion": "H 57%, O 34%; turns OH groups"}, {"frequency_cm-1": 581, "symmetry": "B3u", "allowed_in": "infrared", "gruneisen_parameter": 0.32, "slope_cm-1_per_GPa": 3.8, "kinetic_energy_and_motion": "H 47%, O 39%"}, {"frequency_cm-1": 590, "symmetry": "B2u", "allowed_in": "infrared", "gruneisen_parameter": -0.03, "slope_cm-1_per_GPa": -0.3, "kinetic_energy_and_motion": "O 61%, S 24%; bends SO₄ groups"}, {"frequency_cm-1": 596, "symmetry": "B3g", "allowed_in": "Raman", "gruneisen_parameter": 0.01, "slope_cm-1_per_GPa": 0.1, "kinetic_energy_and_motion": "O 64%, S 24%; bends SO₄ groups"}, {"frequency_cm-1": 598, "symmetry": "Au", "allowed_in": "neither Raman nor infrared", "gruneisen_parameter": 0.05, "slope_cm-1_per_GPa": 0.6, "kinetic_energy_and_motion": "O 72%, S 27%; bends SO₄ groups"}, {"frequency_cm-1": 604, "symmetry": "B1g", "allowed_in": "Raman", "gruneisen_parameter": 0.08, "slope_cm-1_per_GPa": 1.0, "kinetic_energy_and_motion": "O 73%, S 25%; bends SO₄ groups"}, {"frequency_cm-1": 608, "symmetry": "Ag", "allowed_in": "Raman", "gruneisen_parameter": 0.19, "slope_cm-1_per_GPa": 2.4, "kinetic_energy_and_motion": "O 65%, S 23%; bends SO₄ groups"}, {"frequency_cm-1": 615, "symmetry": "B1u", "allowed_in": "infrared", "gruneisen_parameter": 0.26, "slope_cm-1_per_GPa": 3.2, "kinetic_energy_and_motion": "O 52%, H 31%, S 16%; bends SO₄ groups"}, {"frequency_cm-1": 618, "symmetry": "B2g", "allowed_in": "Raman", "gruneisen_parameter": 0.26, "slope_cm-1_per_GPa": 3.3, "kinetic_energy_and_motion": "O 69%, S 20%; bends SO₄ groups"}, {"frequency_cm-1": 618, "symmetry": "Ag", "allowed_in": "Raman", "gruneisen_parameter": 0.21, "slope_cm-1_per_GPa": 2.6, "kinetic_energy_and_motion": "O 74%, S 21%; bends SO₄ groups"}, {"frequency_cm-1": 620, "symmetry": "B3u", "allowed_in": "infrared", "gruneisen_parameter": 0.22, "slope_cm-1_per_GPa": 2.8, "kinetic_energy_and_motion": "O 68%, S 23%; bends SO₄ groups"}, {"frequency_cm-1": 622, "symmetry": "B1u", "allowed_in": "infrared", "gruneisen_parameter": 0.23, "slope_cm-1_per_GPa": 2.9, "kinetic_energy_and_motion": "O 75%, S 24%; bends SO₄ groups"}, {"frequency_cm-1": 640, "symmetry": "B3u", "allowed_in": "infrared", "gruneisen_parameter": 0.36, "slope_cm-1_per_GPa": 4.7, "kinetic_energy_and_motion": "O 45%, H 42%"}, {"frequency_cm-1": 642, "symmetry": "B2g", "allowed_in": "Raman", "gruneisen_parameter": 0.44, "slope_cm-1_per_GPa": 5.7, "kinetic_energy_and_motion": "O 64%, H 19%, S 17%; bends SO₄ groups"}, {"frequency_cm-1": 705, "symmetry": "Au", "allowed_in": "neither Raman nor infrared", "gruneisen_parameter": -0.44, "slope_cm-1_per_GPa": -6.3, "kinetic_energy_and_motion": "H 92%; turns OH groups"}, {"frequency_cm-1": 714, "symmetry": "B2u", "allowed_in": "infrared", "gruneisen_parameter": -0.33, "slope_cm-1_per_GPa": -4.7, "kinetic_energy_and_motion": "H 83%, O 16%; turns OH groups"}, {"frequency_cm-1": 720, "symmetry": "B1g", "allowed_in": "Raman", "gruneisen_parameter": -0.41, "slope_cm-1_per_GPa": -6.0, "kinetic_energy_and_motion": "H 91%; turns OH groups"}, {"frequency_cm-1": 726, "symmetry": "B3g", "allowed_in": "Raman", "gruneisen_parameter": -0.33, "slope_cm-1_per_GPa": -4.8, "kinetic_energy_and_motion": "H 84%, O 15%; turns OH groups"}, {"frequency_cm-1": 788, "symmetry": "B1u", "allowed_in": "infrared", "gruneisen_parameter": -0.36, "slope_cm-1_per_GPa": -5.7, "kinetic_energy_and_motion": "H 83%, O 16%; turns OH groups"}, {"frequency_cm-1": 797, "symmetry": "Ag", "allowed_in": "Raman", "gruneisen_parameter": -0.38, "slope_cm-1_per_GPa": -6.2, "kinetic_energy_and_motion": "H 84%, O 16%; turns OH groups"}, {"frequency_cm-1": 812, "symmetry": "B3u", "allowed_in": "infrared", "gruneisen_parameter": -0.19, "slope_cm-1_per_GPa": -3.0, "kinetic_energy_and_motion": "H 87%; turns OH groups"}, {"frequency_cm-1": 839, "symmetry": "B2g", "allowed_in": "Raman", "gruneisen_parameter": -0.13, "slope_cm-1_per_GPa": -2.2, "kinetic_energy_and_motion": "H 89%; turns OH groups"}, {"frequency_cm-1": 1023, "symmetry": "B3u", "allowed_in": "infrared", "gruneisen_parameter": 0.18, "slope_cm-1_per_GPa": 3.7, "kinetic_energy_and_motion": "O 98%; stretches S–O symmetrically"}, {"frequency_cm-1": 1029, "symmetry": "B2g", "allowed_in": "Raman", "gruneisen_parameter": 0.17, "slope_cm-1_per_GPa": 3.6, "kinetic_energy_and_motion": "O 98%; stretches S–O symmetrically"}, {"frequency_cm-1": 1030, "symmetry": "B1u", "allowed_in": "infrared", "gruneisen_parameter": 0.21, "slope_cm-1_per_GPa": 4.3, "kinetic_energy_and_motion": "O 100%; stretches S–O symmetrically"}, {"frequency_cm-1": 1034, "symmetry": "Ag", "allowed_in": "Raman", "gruneisen_parameter": 0.2, "slope_cm-1_per_GPa": 4.1, "kinetic_energy_and_motion": "O 100%; stretches S–O symmetrically"}, {"frequency_cm-1": 1073, "symmetry": "Ag", "allowed_in": "Raman", "gruneisen_parameter": 0.31, "slope_cm-1_per_GPa": 6.7, "kinetic_energy_and_motion": "O 54%, S 44%; stretches S–O antisymmetrically"}, {"frequency_cm-1": 1075, "symmetry": "B1u", "allowed_in": "infrared", "gruneisen_parameter": 0.3, "slope_cm-1_per_GPa": 6.5, "kinetic_energy_and_motion": "O 54%, S 44%; stretches S–O antisymmetrically"}, {"frequency_cm-1": 1087, "symmetry": "B2u", "allowed_in": "infrared", "gruneisen_parameter": 0.27, "slope_cm-1_per_GPa": 5.9, "kinetic_energy_and_motion": "O 55%, S 44%; stretches S–O antisymmetrically"}, {"frequency_cm-1": 1089, "symmetry": "B3g", "allowed_in": "Raman", "gruneisen_parameter": 0.26, "slope_cm-1_per_GPa": 5.8, "kinetic_energy_and_motion": "O 55%, S 44%; stretches S–O antisymmetrically"}, {"frequency_cm-1": 1092, "symmetry": "Au", "allowed_in": "neither Raman nor infrared", "gruneisen_parameter": 0.27, "slope_cm-1_per_GPa": 6.0, "kinetic_energy_and_motion": "O 55%, S 44%; stretches S–O antisymmetrically"}, {"frequency_cm-1": 1094, "symmetry": "B1g", "allowed_in": "Raman", "gruneisen_parameter": 0.27, "slope_cm-1_per_GPa": 6.0, "kinetic_energy_and_motion": "O 55%, S 44%; stretches S–O antisymmetrically"}, {"frequency_cm-1": 1112, "symmetry": "B3u", "allowed_in": "infrared", "gruneisen_parameter": 0.35, "slope_cm-1_per_GPa": 7.8, "kinetic_energy_and_motion": "O 55%, S 42%; stretches S–O antisymmetrically"}, {"frequency_cm-1": 1124, "symmetry": "B2g", "allowed_in": "Raman", "gruneisen_parameter": 0.3, "slope_cm-1_per_GPa": 6.8, "kinetic_energy_and_motion": "O 56%, S 44%; stretches S–O antisymmetrically"}, {"frequency_cm-1": 1140, "symmetry": "Ag", "allowed_in": "Raman", "gruneisen_parameter": 0.33, "slope_cm-1_per_GPa": 7.6, "kinetic_energy_and_motion": "O 54%, S 45%; stretches S–O antisymmetrically"}, {"frequency_cm-1": 1168, "symmetry": "B3u", "allowed_in": "infrared", "gruneisen_parameter": 0.2, "slope_cm-1_per_GPa": 4.7, "kinetic_energy_and_motion": "O 58%, S 42%; stretches S–O antisymmetrically"}, {"frequency_cm-1": 1177, "symmetry": "B2g", "allowed_in": "Raman", "gruneisen_parameter": 0.18, "slope_cm-1_per_GPa": 4.4, "kinetic_energy_and_motion": "O 56%, S 43%; stretches S–O antisymmetrically"}, {"frequency_cm-1": 1179, "symmetry": "B1u", "allowed_in": "infrared", "gruneisen_parameter": 0.25, "slope_cm-1_per_GPa": 6.0, "kinetic_energy_and_motion": "O 57%, S 42%; stretches S–O antisymmetrically"}, {"frequency_cm-1": 3713, "symmetry": "B1g", "allowed_in": "Raman", "gruneisen_parameter": -0.14, "slope_cm-1_per_GPa": -10.3, "kinetic_energy_and_motion": "H 94%; stretches O–H"}, {"frequency_cm-1": 3714, "symmetry": "Au", "allowed_in": "neither Raman nor infrared", "gruneisen_parameter": -0.14, "slope_cm-1_per_GPa": -10.6, "kinetic_energy_and_motion": "H 94%; stretches O–H"}, {"frequency_cm-1": 3714, "symmetry": "B2u", "allowed_in": "infrared", "gruneisen_parameter": -0.14, "slope_cm-1_per_GPa": -10.5, "kinetic_energy_and_motion": "H 94%; stretches O–H"}, {"frequency_cm-1": 3715, "symmetry": "B3g", "allowed_in": "Raman", "gruneisen_parameter": -0.13, "slope_cm-1_per_GPa": -10.1, "kinetic_energy_and_motion": "H 94%; stretches O–H"}, {"frequency_cm-1": 3720, "symmetry": "B3u", "allowed_in": "infrared", "gruneisen_parameter": -0.13, "slope_cm-1_per_GPa": -10.2, "kinetic_energy_and_motion": "H 94%; stretches O–H"}, {"frequency_cm-1": 3723, "symmetry": "Ag", "allowed_in": "Raman", "gruneisen_parameter": -0.12, "slope_cm-1_per_GPa": -9.3, "kinetic_energy_and_motion": "H 94%; stretches O–H"}, {"frequency_cm-1": 3724, "symmetry": "B1u", "allowed_in": "infrared", "gruneisen_parameter": -0.13, "slope_cm-1_per_GPa": -9.6, "kinetic_energy_and_motion": "H 94%; stretches O–H"}, {"frequency_cm-1": 3737, "symmetry": "B2g", "allowed_in": "Raman", "gruneisen_parameter": -0.1, "slope_cm-1_per_GPa": -7.4, "kinetic_energy_and_motion": "H 94%; stretches O–H"}], "bulk_modulus_GPa": 49, "percent_change_of_axes_for_1_percent_of_volume": {"a": 0.53, "b": 0.02, "c": 0.45}}, "ground_state": {"method": "r²SCAN", "program": "dft", "energy_above_hull_meV_per_atom": 0, "magnetic_order": "none"}, "notes_on_the_results": {"notes": ["A separate calculation of its harmonic spectrum, by frozen waves, found no imaginary mode at its own wavevectors."]}, "run_times": {"this_property": ["r²SCAN relaxation in a fixed cell, 6 runs (40 atoms, 72 k-points): from 17 s (4 steps) to 92 s (7 steps) on 16 vCPUs, summing to 5.4 min.", "r²SCAN DFPT Γ-point phonons with their ground state, 3 runs (40 atoms, 16 k-points): 53 s to 1.8 min each on 16 vCPUs, summing to 4.0 min.", "Together these used 2.5 vCPU-hours."]}}